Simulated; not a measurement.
{"series": "dissociative adsorption, as the site changes (reaction: SiH₃CH₃(g) → SiH₂CH₃* + H*; crystal: 4H-SiC; face: (000-1) with bilayer steps; cover of the other sites: H)", "what_changes": "the site", "about": "These values are gathered from the members' own records, and the series may have further members that aren't given here. A pair of members is compared in the methods that have both. The methods disagree on it if two put it in opposite orders, each by more than any stated margin, and it's otherwise too close to tell if one is within that margin. Signs are counted likewise. A percentage is null where the mean size is within the margin. Agreement between methods doesn't show that they're right.", "quantities": [{"quantity": "the barrier from the lowest earlier minimum on the surface to the saddle, in eV", "methods_and_checks": ["Plane-wave PAW DFT on slabs in the DFT code, with no zero-point terms. A learned potential proposed the structures, r²SCAN+rVV10 converged them, and any other method is a single point on those. This sort of step missed our check against measurements. Against 3 measured activation energies of hydrides' and HCl's sticking on Si(001) and Ge(001), with zero-point terms added and the lowest of our mechanisms for each, r²SCAN+rVV10 was off by 0.33 eV on average (98% of their mean size), and too low in each. On the same structures the error was 0.26 eV (77%) in HSE06-D3(BJ), 0.21 eV (62%) in rev-vdW-DF2, 0.19 eV (57%) in RPBE. An apparent activation energy of sticking is only a rough measure of the saddle's energy from the gas. RPBE has no dispersion term, so can put a state that dispersion binds, as it does a large adsorbed molecule, far too high. The methods' agreement is therefore also counted without it."], "members": [{"member": "at an atom of a step's edge and a top atom bonded to it (bare Si and bare C)", "r²SCAN+rVV10": 0.23, "HSE06-D3(BJ)": 0.19, "rev-vdW-DF2": 0.26, "RPBE": 0.18, "ωB97M-V": 0.26}, {"member": "at an atom of a step's edge and the lower terrace's nearest (bare Si and bare C)", "note": "Its own record lists a doubt. Its reaction energy is for the product in which SiH₂CH₃ goes to the Si atom and H to the C atom, and its other values are for a path on which SiH₂CH₃ goes to the C atom and H to the Si atom. Its saddle is very loose, or another motion's.", "r²SCAN+rVV10": 0.01, "HSE06-D3(BJ)": 0.01, "rev-vdW-DF2": 0.01, "RPBE": 0.04}, {"member": "at two neighbouring atoms of a step's edge (bare Si and bare Si)", "note": "Its own record lists a doubt. The program warned of one of its states in rev-vdW-DF2 and RPBE.", "r²SCAN+rVV10": 0.08, "HSE06-D3(BJ)": 0.03, "rev-vdW-DF2": -0.05, "RPBE": 0.18, "ωB97M-V": 0.14}], "agreement": {"margin": 0.03, "all methods but RPBE": {"on_each_member's_sign": {"agree": 1, "disagree": 1, "too_close_to_tell": 1}, "on_each_pair's_order": {"agree": 2, "disagree": 1}}, "all methods": {"on_each_member's_sign": {"agree": 1, "disagree": 1, "too_close_to_tell": 1}, "on_each_pair's_order": {"agree": 1, "disagree": 1, "too_close_to_tell": 1}}, "HSE06-D3(BJ) against r²SCAN+rVV10": {"on_each_member's_sign": {"agree": 1, "disagree": 0, "too_close_to_tell": 2}, "on_each_pair's_order": {"agree": 2, "disagree": 0, "too_close_to_tell": 1}, "mean_difference": -0.03, "mean_absolute_difference_as_percent_of_the_mean_size": 28.1, "mean_absolute_difference_in_changes_between_members_as_percent_of_their_mean_size": 22.7}, "rev-vdW-DF2 against r²SCAN+rVV10": {"on_each_member's_sign": {"agree": 1, "disagree": 1, "too_close_to_tell": 1}, "on_each_pair's_order": {"agree": 2, "disagree": 1}, "mean_difference": -0.0333, "mean_absolute_difference_as_percent_of_the_mean_size": 50.0, "mean_absolute_difference_in_changes_between_members_as_percent_of_their_mean_size": 72.7}, "ωB97M-V against r²SCAN+rVV10": {"on_each_member's_sign": {"agree": 2, "disagree": 0}, "on_each_pair's_order": {"agree": 1, "disagree": 0}, "mean_difference": 0.045, "mean_absolute_difference_as_percent_of_the_mean_size": 29.0, "mean_absolute_difference_in_changes_between_members_as_percent_of_their_mean_size": 20.0}, "RPBE against r²SCAN+rVV10": {"on_each_member's_sign": {"agree": 2, "disagree": 0, "too_close_to_tell": 1}, "on_each_pair's_order": {"agree": 2, "disagree": 0, "too_close_to_tell": 1}, "mean_difference": 0.0267, "mean_absolute_difference_as_percent_of_the_mean_size": 56.2, "mean_absolute_difference_in_changes_between_members_as_percent_of_their_mean_size": 68.2}}}, {"quantity": "the largest rise on the whole way from the reactants to the products, any desorption included, in eV", "methods_and_checks": ["Plane-wave PAW DFT on slabs in the DFT code, with no zero-point terms. A learned potential proposed the structures, r²SCAN+rVV10 converged them, and any other method is a single point on those. This sort of step missed our check against measurements. Against 3 measured activation energies of hydrides' and HCl's sticking on Si(001) and Ge(001), with zero-point terms added and the lowest of our mechanisms for each, r²SCAN+rVV10 was off by 0.33 eV on average (98% of their mean size), and too low in each. On the same structures the error was 0.26 eV (77%) in HSE06-D3(BJ), 0.21 eV (62%) in rev-vdW-DF2, 0.19 eV (57%) in RPBE. An apparent activation energy of sticking is only a rough measure of the saddle's energy from the gas. RPBE has no dispersion term, so can put a state that dispersion binds, as it does a large adsorbed molecule, far too high. The methods' agreement is therefore also counted without it."], "members": [{"member": "at an atom of a step's edge and a top atom bonded to it (bare Si and bare C)", "r²SCAN+rVV10": 0.23, "HSE06-D3(BJ)": 0.19, "rev-vdW-DF2": 0.26, "RPBE": 0.38, "ωB97M-V": 0.26}, {"member": "at an atom of a step's edge and the lower terrace's nearest (bare Si and bare C)", "note": "Its own record lists a doubt. Its reaction energy is for the product in which SiH₂CH₃ goes to the Si atom and H to the C atom, and its other values are for a path on which SiH₂CH₃ goes to the C atom and H to the Si atom. Its saddle is very loose, or another motion's.", "r²SCAN+rVV10": 0.01, "HSE06-D3(BJ)": 0.01, "rev-vdW-DF2": 0.01, "RPBE": 0.11}, {"member": "at two neighbouring atoms of a step's edge (bare Si and bare Si)", "note": "Its own record lists a doubt. The program warned of one of its states in rev-vdW-DF2 and RPBE.", "r²SCAN+rVV10": 0.08, "HSE06-D3(BJ)": 0.03, "rev-vdW-DF2": 0.0, "RPBE": 0.29, "ωB97M-V": 0.14}], "agreement": {"margin": 0.03, "all methods but RPBE": {"on_each_member's_sign": {"agree": 1, "disagree": 0, "too_close_to_tell": 2}, "on_each_pair's_order": {"agree": 2, "disagree": 0, "too_close_to_tell": 1}}, "all methods": {"on_each_member's_sign": {"agree": 1, "disagree": 0, "too_close_to_tell": 2}, "on_each_pair's_order": {"agree": 2, "disagree": 0, "too_close_to_tell": 1}}, "HSE06-D3(BJ) against r²SCAN+rVV10": {"on_each_member's_sign": {"agree": 1, "disagree": 0, "too_close_to_tell": 2}, "on_each_pair's_order": {"agree": 2, "disagree": 0, "too_close_to_tell": 1}, "mean_difference": -0.03, "mean_absolute_difference_as_percent_of_the_mean_size": 28.1, "mean_absolute_difference_in_changes_between_members_as_percent_of_their_mean_size": 22.7}, "rev-vdW-DF2 against r²SCAN+rVV10": {"on_each_member's_sign": {"agree": 1, "disagree": 0, "too_close_to_tell": 2}, "on_each_pair's_order": {"agree": 2, "disagree": 0, "too_close_to_tell": 1}, "mean_difference": -0.0167, "mean_absolute_difference_as_percent_of_the_mean_size": 34.4, "mean_absolute_difference_in_changes_between_members_as_percent_of_their_mean_size": 50.0}, "ωB97M-V against r²SCAN+rVV10": {"on_each_member's_sign": {"agree": 2, "disagree": 0}, "on_each_pair's_order": {"agree": 1, "disagree": 0}, "mean_difference": 0.045, "mean_absolute_difference_as_percent_of_the_mean_size": 29.0, "mean_absolute_difference_in_changes_between_members_as_percent_of_their_mean_size": 20.0}, "RPBE against r²SCAN+rVV10": {"on_each_member's_sign": {"agree": 2, "disagree": 0, "too_close_to_tell": 1}, "on_each_pair's_order": {"agree": 3, "disagree": 0}, "mean_difference": 0.153, "mean_absolute_difference_as_percent_of_the_mean_size": 143.7, "mean_absolute_difference_in_changes_between_members_as_percent_of_their_mean_size": 50.0}}}, {"quantity": "the saddle's energy from the gas, in eV", "methods_and_checks": ["Plane-wave PAW DFT on slabs in the DFT code, with no zero-point terms. A learned potential proposed the structures, r²SCAN+rVV10 converged them, and any other method is a single point on those. This sort of step missed our check against measurements. Against 3 measured activation energies of hydrides' and HCl's sticking on Si(001) and Ge(001), with zero-point terms added and the lowest of our mechanisms for each, r²SCAN+rVV10 was off by 0.33 eV on average (98% of their mean size), and too low in each. On the same structures the error was 0.26 eV (77%) in HSE06-D3(BJ), 0.21 eV (62%) in rev-vdW-DF2, 0.19 eV (57%) in RPBE. An apparent activation energy of sticking is only a rough measure of the saddle's energy from the gas. RPBE has no dispersion term, so can put a state that dispersion binds, as it does a large adsorbed molecule, far too high. The methods' agreement is therefore also counted without it."], "members": [{"member": "at an atom of a step's edge and a top atom bonded to it (bare Si and bare C)", "r²SCAN+rVV10": -0.26, "HSE06-D3(BJ)": -0.46, "rev-vdW-DF2": -0.2, "RPBE": 0.38, "ωB97M-V": -0.29}, {"member": "at an atom of a step's edge and the lower terrace's nearest (bare Si and bare C)", "note": "Its own record lists a doubt. Its reaction energy is for the product in which SiH₂CH₃ goes to the Si atom and H to the C atom, and its other values are for a path on which SiH₂CH₃ goes to the C atom and H to the Si atom. Its saddle is very loose, or another motion's.", "r²SCAN+rVV10": -0.58, "HSE06-D3(BJ)": -0.89, "rev-vdW-DF2": -0.68, "RPBE": 0.11}, {"member": "at two neighbouring atoms of a step's edge (bare Si and bare Si)", "note": "Its own record lists a doubt. The program warned of one of its states in RPBE.", "r²SCAN+rVV10": -0.19, "HSE06-D3(BJ)": -0.36, "rev-vdW-DF2": -0.34, "RPBE": 0.29, "ωB97M-V": -0.18}], "agreement": {"margin": 0.03, "all methods but RPBE": {"on_each_member's_sign": {"agree": 3, "disagree": 0}, "on_each_pair's_order": {"agree": 2, "disagree": 1}}, "all methods": {"on_each_member's_sign": {"agree": 0, "disagree": 3}, "on_each_pair's_order": {"agree": 2, "disagree": 1}}, "HSE06-D3(BJ) against r²SCAN+rVV10": {"on_each_member's_sign": {"agree": 3, "disagree": 0}, "on_each_pair's_order": {"agree": 3, "disagree": 0}, "mean_difference": -0.227, "mean_absolute_difference_as_percent_of_the_mean_size": 66.0, "mean_absolute_difference_in_changes_between_members_as_percent_of_their_mean_size": 35.9}, "rev-vdW-DF2 against r²SCAN+rVV10": {"on_each_member's_sign": {"agree": 3, "disagree": 0}, "on_each_pair's_order": {"agree": 2, "disagree": 1}, "mean_difference": -0.0633, "mean_absolute_difference_as_percent_of_the_mean_size": 30.1, "mean_absolute_difference_in_changes_between_members_as_percent_of_their_mean_size": 53.8}, "ωB97M-V against r²SCAN+rVV10": {"on_each_member's_sign": {"agree": 2, "disagree": 0}, "on_each_pair's_order": {"agree": 1, "disagree": 0}, "mean_difference": -0.01, "mean_absolute_difference_as_percent_of_the_mean_size": 8.9, "mean_absolute_difference_in_changes_between_members_as_percent_of_their_mean_size": 57.1}, "RPBE against r²SCAN+rVV10": {"on_each_member's_sign": {"agree": 0, "disagree": 3}, "on_each_pair's_order": {"agree": 2, "disagree": 1}, "mean_difference": 0.603, "mean_absolute_difference_as_percent_of_the_mean_size": 175.7, "mean_absolute_difference_in_changes_between_members_as_percent_of_their_mean_size": 53.8}}}, {"quantity": "the adsorption energy, in eV", "methods_and_checks": ["Plane-wave PAW DFT on slabs in the DFT code, with no zero-point terms. A learned potential proposed the structures, r²SCAN+rVV10 converged them, and any other method is a single point on those. This sort of step missed our check against measurements. Against 3 measured activation energies of hydrides' and HCl's sticking on Si(001) and Ge(001), with zero-point terms added and the lowest of our mechanisms for each, r²SCAN+rVV10 was off by 0.33 eV on average (98% of their mean size), and too low in each. On the same structures the error was 0.26 eV (77%) in HSE06-D3(BJ), 0.21 eV (62%) in rev-vdW-DF2, 0.19 eV (57%) in RPBE. An apparent activation energy of sticking is only a rough measure of the saddle's energy from the gas. RPBE has no dispersion term, so can put a state that dispersion binds, as it does a large adsorbed molecule, far too high. The methods' agreement is therefore also counted without it."], "members": [{"member": "at an atom of a step's edge and a top atom bonded to it (bare Si and bare C)", "r²SCAN+rVV10": -0.49, "HSE06-D3(BJ)": -0.65, "rev-vdW-DF2": -0.45, "RPBE": 0.21, "ωB97M-V": -0.55}, {"member": "at an atom of a step's edge and the lower terrace's nearest (bare Si and bare C)", "note": "Its own record lists a doubt. Its reaction energy is for the product in which SiH₂CH₃ goes to the Si atom and H to the C atom, and its other values are for a path on which SiH₂CH₃ goes to the C atom and H to the Si atom.", "r²SCAN+rVV10": -0.6, "HSE06-D3(BJ)": -0.89, "rev-vdW-DF2": -0.69, "RPBE": 0.06}, {"member": "at two neighbouring atoms of a step's edge (bare Si and bare Si)", "note": "Its own record lists a doubt. The program warned of one of its states in rev-vdW-DF2 and RPBE.", "r²SCAN+rVV10": -0.26, "HSE06-D3(BJ)": -0.39, "rev-vdW-DF2": -0.28, "RPBE": 0.11, "ωB97M-V": -0.32}], "agreement": {"margin": 0.03, "all methods but RPBE": {"on_each_member's_sign": {"agree": 3, "disagree": 0}, "on_each_pair's_order": {"agree": 3, "disagree": 0}}, "all methods": {"on_each_member's_sign": {"agree": 0, "disagree": 3}, "on_each_pair's_order": {"agree": 2, "disagree": 1}}, "HSE06-D3(BJ) against r²SCAN+rVV10": {"on_each_member's_sign": {"agree": 3, "disagree": 0}, "on_each_pair's_order": {"agree": 3, "disagree": 0}, "mean_difference": -0.193, "mean_absolute_difference_as_percent_of_the_mean_size": 43.0, "mean_absolute_difference_in_changes_between_members_as_percent_of_their_mean_size": 47.1}, "rev-vdW-DF2 against r²SCAN+rVV10": {"on_each_member's_sign": {"agree": 3, "disagree": 0}, "on_each_pair's_order": {"agree": 3, "disagree": 0}, "mean_difference": -0.0233, "mean_absolute_difference_as_percent_of_the_mean_size": 11.1, "mean_absolute_difference_in_changes_between_members_as_percent_of_their_mean_size": 38.2}, "ωB97M-V against r²SCAN+rVV10": {"on_each_member's_sign": {"agree": 2, "disagree": 0}, "on_each_pair's_order": {"agree": 1, "disagree": 0}, "mean_difference": -0.06, "mean_absolute_difference_as_percent_of_the_mean_size": 16.0, "mean_absolute_difference_in_changes_between_members_as_percent_of_their_mean_size": 0.0}, "RPBE against r²SCAN+rVV10": {"on_each_member's_sign": {"agree": 0, "disagree": 3}, "on_each_pair's_order": {"agree": 2, "disagree": 1}, "mean_difference": 0.577, "mean_absolute_difference_as_percent_of_the_mean_size": 128.1, "mean_absolute_difference_in_changes_between_members_as_percent_of_their_mean_size": 97.1}}}, {"quantity": "the reaction energy, in eV", "methods_and_checks": ["Plane-wave PAW DFT on slabs in the DFT code, with no zero-point terms. A learned potential proposed the structures, r²SCAN+rVV10 converged them, and any other method is a single point on those. This sort of step missed our check against measurements. Against 3 measured activation energies of hydrides' and HCl's sticking on Si(001) and Ge(001), with zero-point terms added and the lowest of our mechanisms for each, r²SCAN+rVV10 was off by 0.33 eV on average (98% of their mean size), and too low in each. On the same structures the error was 0.26 eV (77%) in HSE06-D3(BJ), 0.21 eV (62%) in rev-vdW-DF2, 0.19 eV (57%) in RPBE. An apparent activation energy of sticking is only a rough measure of the saddle's energy from the gas. RPBE has no dispersion term, so can put a state that dispersion binds, as it does a large adsorbed molecule, far too high. The methods' agreement is therefore also counted without it."], "members": [{"member": "at an atom of a step's edge and a top atom bonded to it (bare Si and bare C)", "r²SCAN+rVV10": -3.16, "HSE06-D3(BJ)": -3.36, "rev-vdW-DF2": -2.99, "RPBE": -2.24, "ωB97M-V": -3.33}, {"member": "at an atom of a step's edge and the lower terrace's nearest (bare Si and bare C)", "note": "Its own record lists a doubt. Its reaction energy is for the product in which SiH₂CH₃ goes to the Si atom and H to the C atom, and its other values are for a path on which SiH₂CH₃ goes to the C atom and H to the Si atom.", "r²SCAN+rVV10": -3.36, "HSE06-D3(BJ)": -3.76, "rev-vdW-DF2": -3.33, "RPBE": -2.62}, {"member": "at two neighbouring atoms of a step's edge (bare Si and bare Si)", "note": "Its own record lists a doubt. The program warned of one of its states in RPBE.", "r²SCAN+rVV10": -2.91, "HSE06-D3(BJ)": -3.28, "rev-vdW-DF2": -2.93, "RPBE": -2.19, "ωB97M-V": -3.39}], "agreement": {"margin": 0.03, "all methods but RPBE": {"on_each_member's_sign": {"agree": 3, "disagree": 0}, "on_each_pair's_order": {"agree": 2, "disagree": 1}}, "all methods": {"on_each_member's_sign": {"agree": 3, "disagree": 0}, "on_each_pair's_order": {"agree": 2, "disagree": 1}}, "HSE06-D3(BJ) against r²SCAN+rVV10": {"on_each_member's_sign": {"agree": 3, "disagree": 0}, "on_each_pair's_order": {"agree": 3, "disagree": 0}, "mean_difference": -0.323, "mean_absolute_difference_as_percent_of_the_mean_size": 10.3, "mean_absolute_difference_in_changes_between_members_as_percent_of_their_mean_size": 44.4}, "rev-vdW-DF2 against r²SCAN+rVV10": {"on_each_member's_sign": {"agree": 3, "disagree": 0}, "on_each_pair's_order": {"agree": 3, "disagree": 0}, "mean_difference": 0.06, "mean_absolute_difference_as_percent_of_the_mean_size": 2.3, "mean_absolute_difference_in_changes_between_members_as_percent_of_their_mean_size": 42.2}, "ωB97M-V against r²SCAN+rVV10": {"on_each_member's_sign": {"agree": 2, "disagree": 0}, "on_each_pair's_order": {"agree": 0, "disagree": 1}, "mean_difference": -0.325, "mean_absolute_difference_as_percent_of_the_mean_size": 10.7, "mean_absolute_difference_in_changes_between_members_as_percent_of_their_mean_size": 124.0}, "RPBE against r²SCAN+rVV10": {"on_each_member's_sign": {"agree": 3, "disagree": 0}, "on_each_pair's_order": {"agree": 3, "disagree": 0}, "mean_difference": 0.793, "mean_absolute_difference_as_percent_of_the_mean_size": 25.2, "mean_absolute_difference_in_changes_between_members_as_percent_of_their_mean_size": 44.4}}}]}